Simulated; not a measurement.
{"guest": "Ag", "face": "Cu(110)", "about": "Ag in place of Cu, from the face inwards. That bears on whether it gathers at the face of a growing film of Cu, or is buried in it.", "method": "Plane-wave PAW DFT in VASP 6.6.1, with its usual datasets at 450 eV. rev-vdW-DF2 made the structures, from the proposals of the learned potential PET-MAD. RPBE, BEEF-vdW and r²SCAN+rVV10 are single points on those, with all lengths scaled to each one's own lattice. The face is an ideal one, in a small cell with no other defect, and energies are electronic unless they say otherwise. The slab is Cu54, 10.1 Å thick with its lowest 18 atoms held, in a cell of 0.55 nm² by 23.7 Å. Its k-mesh is 3×3 for structures and 7×7 for energies, which are extrapolated from a Gaussian smearing of 0.2 eV, and have a dipole correction. The slab's runs have no spin, and each state was tested for a magnet from one start in rev-vdW-DF2. Against rev-vdW-DF2's, lengths are +2.0% in RPBE, +1.6% in BEEF-vdW, -1.0% in r²SCAN+rVV10. The guest is counted from solid Ag, and the atom that it replaces from solid Cu.", "search": "One Cu atom was replaced in each of 4 of its planes. At each site, PET-MAD relaxed 32 starts up to 1.5 Å off the site, and DFT the lowest one or two that stayed within 2.4 Å of it and left the other atoms on theirs. Any structure in which whole planes of the film had slid was set aside, even if lower, since these values are for the unfaulted film. The guest may be lower between the atoms, on top of the face, or where a neighbour has filled the site, none of which is sought here, and nor is any barrier.", "known_errors": ["Our check against measurements, mostly quoted ones, had only lone atoms in pure metals, with no halogen and only two on a lattice site. It added the interstitials' zero-point energies. For the deepest H's energy against the enthalpy of solution in the bulk, in 14 cases (H), rev-vdW-DF2 was off by a mean 0.11 eV (24% of their mean size), and by 21% in the changes between them, which met our mark. The first figure is 42% in RPBE, 52% in BEEF-vdW and 23% in r²SCAN+rVV10. For the face's state against the deepest, beside the enthalpy of segregation, in 15 cases (C, S, Si and H), rev-vdW-DF2 was off by a mean 0.29 eV (23% of their mean size), and by 56% in the changes between them, which missed our mark. The first figure is 25% in RPBE, 25% in BEEF-vdW and 30% in r²SCAN+rVV10. Those on a lattice site were off by 0.70 eV (50%) and 0.75 eV (79%), against measurements that we had marked beforehand as weak.", "In random samples, the differences between a case's states and tops moved by a mean 0.01 eV (1% of their mean size) and at most 0.10 eV, in 174 cases, with two more k-points each way in rev-vdW-DF2. Lone atoms' formation energies then moved by a mean 0.01 eV (1% of their mean size) and at most 0.14 eV, in 171 cases. The Bader charges' grid wasn't tested.", "Our DFT code, a second code with its own datasets, differed on the energies between states and tops by a mean 0.02 eV (1% of their mean size) and at most 0.14 eV, in 122 cases, and in r²SCAN+rVV10 by a mean 0.02 eV (1% of their mean size) and at most 0.15 eV, in 122 cases. It didn't repeat the formation energies.", "On lattice sites, a larger slab moved those differences in rev-vdW-DF2 by a mean 0.11 eV (13% of their mean size) and at most 0.53 eV, in 18 cases, and the formation energies by a mean 0.09 eV (5% of their mean size) and at most 0.59 eV, in 20 cases.", "Between the atoms, a larger slab moved those differences in rev-vdW-DF2 by a mean 0.08 eV (4% of their mean size) and at most 0.37 eV, in 9 cases, and the formation energies by a mean 0.05 eV (4% of their mean size) and at most 0.20 eV, in 9 cases.", "With three times the starts, on the same potential, 1 of 119 states and 1 of 15 tops were new or over 0.05 eV lower."], "sites": [{"site_under_the_outermost_atoms_Å": 0.0, "the_guest_lies": "in the site", "formation_energy_eV": {"rev-vdW-DF2": -0.17, "RPBE": -0.2, "BEEF-vdW": -0.16, "r²SCAN+rVV10": -0.19, "range": "0.04 eV, 22% of their mean size", "signs": "agree"}, "energy_over_that_at_3.7_Å_eV": {"rev-vdW-DF2": -0.58, "RPBE": -0.62, "BEEF-vdW": -0.61, "r²SCAN+rVV10": -0.7, "range": "0.12 eV, 19% of their mean size", "signs": "agree"}, "in_rev-vdW-DF2": {"move_off_the_site_Å": 0.31, "height_over_the_clean_face's_outermost_atoms_Å": 0.31, "nearest_neighbours_Å": {"Cu": [2.62, 2.62, 2.67, 2.67, 2.67, 2.67, 2.75]}, "bader_charge_e": -0.1, "largest_move_of_a_film_atom_Å": 0.05, "it_and_its_neighbours_Å": "Ag 0.00 0.00 0.31; Cu -0.86 2.45 -0.01; Cu 0.87 -2.45 -0.01; Cu -1.28 -1.81 -1.17; Cu 1.28 1.81 -1.17; Cu -2.13 0.61 -1.16; Cu 2.14 -0.61 -1.16; Cu 0.00 0.00 -2.44"}}, {"site_under_the_outermost_atoms_Å": 1.2, "the_guest_lies": "in the site", "formation_energy_eV": {"rev-vdW-DF2": 0.25, "RPBE": 0.25, "BEEF-vdW": 0.28, "r²SCAN+rVV10": 0.31, "range": "0.06 eV, 22% of their mean size", "signs": "agree"}, "energy_over_that_at_3.7_Å_eV": {"rev-vdW-DF2": -0.17, "RPBE": -0.16, "BEEF-vdW": -0.17, "r²SCAN+rVV10": -0.2, "range": "0.04 eV, 23% of their mean size", "signs": "agree"}, "in_rev-vdW-DF2": {"move_off_the_site_Å": 0.22, "height_over_the_clean_face's_outermost_atoms_Å": -0.94, "nearest_neighbours_Å": {"Cu": [2.58, 2.58, 2.59, 2.59, 2.59, 2.59, 2.68, 2.69, 2.69, 2.69, 2.8]}, "bader_charge_e": -0.17, "largest_move_of_a_film_atom_Å": 0.19, "it_and_its_neighbours_Å": "Ag 0.00 0.00 -0.94; Cu 1.40 1.91 0.08; Cu -1.40 -1.90 0.08; Cu -2.31 0.59 0.07; Cu 2.31 -0.59 0.07; Cu 0.86 -2.44 -1.08; Cu -0.87 2.44 -1.08; Cu 1.26 1.81 -2.47; Cu -1.26 -1.81 -2.47; Cu -2.13 0.61 -2.46; Cu 2.13 -0.62 -2.46; Cu 0.00 0.00 -3.74"}}, {"site_under_the_outermost_atoms_Å": 2.5, "the_guest_lies": "in the site", "formation_energy_eV": {"rev-vdW-DF2": 0.45, "RPBE": 0.45, "BEEF-vdW": 0.48, "r²SCAN+rVV10": 0.55, "range": "0.10 eV, 21% of their mean size", "signs": "agree"}, "energy_over_that_at_3.7_Å_eV": {"rev-vdW-DF2": 0.04, "RPBE": 0.03, "BEEF-vdW": 0.03, "r²SCAN+rVV10": 0.04, "range": "0.01 eV, of values near zero", "signs": "too near zero to tell"}, "in_rev-vdW-DF2": {"move_off_the_site_Å": 0.04, "height_over_the_clean_face's_outermost_atoms_Å": -2.43, "nearest_neighbours_Å": {"Cu": [2.58, 2.59, 2.59, 2.61, 2.61, 2.61, 2.61, 2.62, 2.62, 2.62, 2.63, 2.63]}, "bader_charge_e": -0.17, "largest_move_of_a_film_atom_Å": 0.15, "it_and_its_neighbours_Å": "Ag 0.00 0.00 -2.43; Cu 0.00 0.00 0.15; Cu 0.87 -2.45 -2.44; Cu -0.87 2.45 -2.44; Cu -1.30 -1.84 -3.74; Cu 1.30 1.84 -3.74; Cu -2.18 0.61 -3.74; Cu 2.18 -0.61 -3.74; Cu 0.00 0.00 -5.05; Cu -1.29 -1.83 -1.07; Cu 1.29 1.83 -1.07; Cu 2.16 -0.61 -1.07; Cu -2.16 0.61 -1.07"}}, {"site_under_the_outermost_atoms_Å": 3.7, "the_guest_lies": "in the site", "formation_energy_eV": {"rev-vdW-DF2": 0.41, "RPBE": 0.41, "BEEF-vdW": 0.44, "r²SCAN+rVV10": 0.51, "range": "0.10 eV, 23% of their mean size", "signs": "agree"}, "in_rev-vdW-DF2": {"move_off_the_site_Å": 0.06, "height_over_the_clean_face's_outermost_atoms_Å": -3.68, "nearest_neighbours_Å": {"Cu": [2.59, 2.59, 2.61, 2.61, 2.61, 2.61, 2.62, 2.62, 2.62, 2.62, 2.64, 2.65]}, "bader_charge_e": -0.18, "largest_move_of_a_film_atom_Å": 0.13, "it_and_its_neighbours_Å": "Ag 0.00 0.00 -3.68; Cu 0.86 -2.44 -3.71; Cu -0.86 2.44 -3.71; Cu 1.31 1.85 -2.39; Cu -1.31 -1.85 -2.39; Cu 2.19 -0.61 -2.39; Cu -2.19 0.61 -2.39; Cu -1.30 -1.84 -5.02; Cu 1.30 1.84 -5.02; Cu 2.17 -0.61 -5.02; Cu -2.17 0.61 -5.02; Cu 0.00 0.00 -6.32; Cu 0.00 0.00 -1.03"}}], "run_times": ["rev-vdW-DF2 single points on a crystal at several volumes in VASP, 2 runs (1 atoms): 347 to 406 s each on 16 vCPUs (AMD EPYC).", "RPBE single points on a crystal at several volumes in VASP, 2 runs (1 atoms): 24 to 27 s each on 16 vCPUs (AMD EPYC).", "BEEF-vdW single points on a crystal at several volumes in VASP, 2 runs (1 atoms): 333 to 414 s each on 16 vCPUs (AMD EPYC).", "r²SCAN+rVV10 single points on a crystal at several volumes in VASP, 2 runs (1 atoms): 81 to 118 s each on 16 vCPUs (AMD EPYC).", "a search with the learned potential PET-MAD, 5 runs (54 atoms): 40 to 64 s each on 16 vCPUs (AMD EPYC, Intel Xeon).", "rev-vdW-DF2 relaxation of a slab in VASP, with the learned potential PET-MAD choosing the steps, 6 runs (54 atoms): 384 to 746 s each on 16 vCPUs (AMD EPYC, Intel Xeon).", "rev-vdW-DF2 single point on a slab in VASP, with Bader's charges by critic2, 5 runs (54 atoms): 1,123 to 1,683 s each on 16 vCPUs (AMD EPYC, Intel Xeon).", "RPBE, BEEF-vdW and r²SCAN+rVV10 single points on a slab in VASP, 5 runs (54 atoms): 4,785 to 9,512 s each on 16 vCPUs (AMD EPYC, Intel Xeon).", "rev-vdW-DF2 test for spin in VASP, 5 runs (54 atoms): 1,037 to 6,507 s each on 16 vCPUs (AMD EPYC, Intel Xeon)."]}